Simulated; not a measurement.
{"formula": "Mg2InTaO6", "space_group": "R3", "property": "lattice thermal conductivity", "of": {"temperature_K": 600}, "method": {"name": "the phonons' Boltzmann equation with three-phonon, four-phonon and isotope scattering, and wave-like tunnelling between branches, on forces from r²SCAN", "program": "The DFT code, phono3py 4.13 and FourPhonon 1.3, with our own scripts for the force constants", "known_error": "In our test of r²SCAN near 300 K on 44 crystals that are bonded in three dimensions, it lay typically 13% above single crystals' measured values and 50% above polycrystals', and one in ten was off by a factor of 2."}, "notes": ["The crystal is taken as perfectly ordered, and any mixing of its elements on one kind of site, as in a solid solution, would usually lower the conductivity, and greatly if their masses differ widely.", "The conductivity is a mean over directions, for the perfect lattice as it is at 0 K, whether or not that survives to this temperature.", "The force constants were fitted to the forces in 142 randomly displaced supercells, with Born charges found by perturbation theory with r²SCAN.", "The strongest bonds set the cubic forces' share, which says little of a loosely held atom.", "The carriers' medians are weighted by the heat that each mode carries, and that of the free path needn't be the product of the other two. These medians follow whichever modes still carry the heat, so more scattering can raise them.", "Branches are counted from the lowest at each wavevector.", "The phonons' mesh has 1,089 wavevectors, and a listed mode's share of the heat is that of all its equivalent wavevectors together. The modes nearest Γ also stand for the longer waves that the mesh misses, so their shares, and those of the lowest frequencies, depend on the mesh.", "Tunnelling between branches is in the conductivity, and is left out of the shares of the heat and of the medians.", "Wavevectors q are in the reciprocal axes of the conventional cell.", "The values leave out spin–orbit coupling.", "The remaining notes are on the crystal's structure and ground state.", "In a wide-gap oxide of Ti, V, Nb, Ta, Mo or W, the gap in r²SCAN is typically 0 to 15% below the measured edge of absorption, by our tests."], "structure": {"cell": {"a": 5.241, "c": 14.131}, "sites": [["Mg", "3a", 0, 0, 0], ["Mg", "3a", 0, 0, 0.5003], ["In", "3a", 0, 0, 0.2135], ["Ta", "3a", 0, 0, 0.7071], ["O", "9b", 0.009, 0.7143, 0.6087], ["O", "9b", 0.0275, 0.3421, 0.7699]], "relaxed_in": "r²SCAN", "starting_structure": "a calculated one, made by putting other elements into a structure from the Materials Project or the Crystallography Open Database and relaxing it with the learned potential PET-OMat"}, "values": {"conductivity_W_per_m_K": 4.1, "conductivity_by_axis_W_per_m_K": {"a": 4.0, "b": 4.0, "c": 4.2}, "isotopically_pure_conductivity_W_per_m_K": 4.1, "conductivity_in_100_nm_grains_W_per_m_K": 3.1, "frequency_below_which_heat_is_carried_in_100_nm_grains_cm-1": {"50%": 79, "90%": 161}, "percent_of_heat_by_the_lowest_three_branches_in_100_nm_grains": 86, "lattice_thermal_diffusivity_mm2_per_s": 1.2, "isochoric_heat_capacity_MJ_per_m3_K": 3.42, "heat_carriers": {"median_free_path_nm": 27, "median_speed_km_per_s": 3.4, "median_lifetime_ps": 6.8, "percent_of_heat_capacity_that_carries_half_the_heat": 0.5}, "frequency_below_which_heat_is_carried_cm-1": {"50%": 65, "90%": 130}, "percent_of_heat_by_frequency_cm-1": {"0 to 50": 37, "50 to 100": 42, "100 to 150": 12, "150 to 200": 2, "200 to 250": 0, "250 to 300": 1, "over 300": 4}, "percent_of_heat_by_branch": {"1": 27, "2": 31, "3": 32, "4": 1, "5": 1, "6": 1, "7 to 30": 6}, "modes_that_carry_the_most_heat": [{"branch": 3, "at": "q = (1/11, 0, 0)", "equivalent_wavevectors": 6, "frequency_cm-1": 45, "speed_km_per_s": 6.5, "lifetime_ps": 20, "percent_of_heat": 8.1}, {"branch": 3, "at": "q = (0, 0, 1/3)", "equivalent_wavevectors": 2, "frequency_cm-1": 49, "speed_km_per_s": 6.0, "lifetime_ps": 30, "percent_of_heat": 4.7}, {"branch": 1, "at": "q = (1/11, 0, 0)", "equivalent_wavevectors": 6, "frequency_cm-1": 23, "speed_km_per_s": 3.5, "lifetime_ps": 36, "percent_of_heat": 4.2}, {"branch": 2, "at": "q = (1/11, 0, 1/3)", "equivalent_wavevectors": 6, "frequency_cm-1": 38, "speed_km_per_s": 3.5, "lifetime_ps": 33, "percent_of_heat": 4.0}, {"branch": 1, "at": "q = (0, 1/11, 1/3)", "equivalent_wavevectors": 6, "frequency_cm-1": 37, "speed_km_per_s": 3.5, "lifetime_ps": 27, "percent_of_heat": 3.1}, {"branch": 2, "at": "q = (1/11, 0, 0)", "equivalent_wavevectors": 6, "frequency_cm-1": 25, "speed_km_per_s": 3.7, "lifetime_ps": 21, "percent_of_heat": 2.8}, {"branch": 3, "at": "q = (1/11, 0, 1/3)", "equivalent_wavevectors": 6, "frequency_cm-1": 66, "speed_km_per_s": 6.0, "lifetime_ps": 7.2, "percent_of_heat": 2.5}, {"branch": 3, "at": "q = (0, 1/11, 1/3)", "equivalent_wavevectors": 6, "frequency_cm-1": 64, "speed_km_per_s": 5.9, "lifetime_ps": 6.8, "percent_of_heat": 2.3}], "heat_capacity_weighted_anharmonic_linewidth_percent_of_frequency": 3.9, "cubic_forces_at_classical_thermal_displacements_percent_of_harmonic": 21, "four_phonon_percent_of_heat_carrying_phonons_scattering": 8, "tunnelling_percent_of_conductivity": 14}, "ground_state": {"method": "r²SCAN", "program": "dft", "energy_above_hull_meV_per_atom": 21, "magnetic_order": "none"}, "notes_on_the_results": {"notes": ["The conductivity would be 8% higher without four-phonon scattering, and unchanged in the relaxation-time approximation.", "Our own correction for the longest sound waves, which phono3py's mesh samples poorly, gives 13% of the conductivity.", "The grains' walls are taken to scatter every phonon. The conductivity in grains includes 0.57 W/(m K) of tunnelling, which was calculated again with the walls' scattering added to the modes' widths.", "Tunnelling isn't calculated again for the mean values without four-phonon scattering and with one isotope of each element, but is held at 0.57 W/(m K).", "By the fitted force constants, the lowest optical mode at Γ is 161 cm⁻¹, moving the atoms mostly along c, with 57% of its kinetic energy on In, 23% on Ta and 14% on Mg; and the lowest mode of the waves that double the cell, at q = (0, 1/2, 1), is 99 cm⁻¹, with 48% of its kinetic energy on Ta and 37% on In. A mode can be low because its atoms are heavy, so these shares needn't show which atom is held most loosely.", "A separate calculation of its harmonic spectrum, by frozen waves, found no imaginary mode at its own wavevectors."]}, "run_times": {"this_property": ["Drawing of randomly displaced supercells: 2 s on 4 vCPUs (AMD EPYC).", "r²SCAN single point, 144 runs: from 14 s (30 atoms, 9 k-points) to 53 s (50 atoms, 9 k-points) on 4 vCPUs (Intel Xeon), summing to 61 min.", "r²SCAN single point, 2 runs (50 atoms, 12 k-points): 6 to 10 s each on 16 vCPUs.", "r²SCAN DFPT permittivity and Born charges with their ground state (10 atoms, 98 k-points, further k-points of its own for the field's response): 12 s on 4 vCPUs (Intel Xeon 6975P-C).", "phono3py and FourPhonon, phonon Boltzmann transport with three-phonon scattering and randomly sampled four-phonon processes, after a fit of force constants to given forces (10 atoms, 1,089 three-phonon q-points): 3.3 min on 16 vCPUs (Intel Xeon).", "Together these used 5.0 vCPU-hours."]}}